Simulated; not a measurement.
{"material": "amorphous SiO₂/largely crystalline HfO₂ with an oxide layer of Tm, at 10.9×10¹⁴ cations/cm²", "family": "thinner and thicker dipole layers between amorphous silica and largely crystalline hafnia", "design": {"dopant": "Tm", "codopant": null, "share": 50, "cations": 12}, "added_cations_1e14_per_cm2": {"Tm": 10.88}, "method": "Learned potentials made this structure. NEP89 quenched the two films, and PET-MAD relaxed them, and then, with every mass set to 25 u, melted the middle of the stack at 5000 K, held it at 3200 K for 4.5 ps, cooled it to 1400 K in 9 ps and then to 100 K, and relaxed it. r²SCAN in our DFT code at 500 eV (PAW, Γ point, dipole correction) then relaxed it for up to 12 steps, towards 0.12 eV/Å. Atoms tagged 0 stayed where the potentials put them, and those tagged 2 moved as one body. The undoped stacks' and crystalline oxides' values were calculated beforehand in our DFT code, with the same PAW files. A threshold shift is the vacuum step of a blank, which is the same stack with a layer of HfO₂, less this stack's. The learned potential is poor for open 4f shells, so it melted Lu in place of Tm, and only the DFT relaxation tells the two apart. There Tm is trivalent, with its 4f electrons held in the core, so their levels are left out of the gap. The blank's layer has as many cations as this one. What HSE06 adds to the blank is taken from a blank with eight. No cell was tested for whether bonds still join the silica to the hafnia.", "check_against_measurements": "At this dose the method failed its check. With La, Al and Y, mean shifts from the blank were 0.37 V off, where predicting no shift gives 0.29, though the three came out in the measured order. From the stack with no layer, which wasn't the check's zero, they were 0.20 V off. The measured values were interpolated or scaled from other doses, and the other elements and quantities are unchecked at this one. No measured shift was compared for Tm.", "limits": "There is no silicon channel, gate metal or fixed charge, and the layer was put at the interface by hand. The potentials have no explicit long-range electrostatics. PET-MAD's energies favour large dipoles more than r²SCAN's do, so it probably exaggerates differences between layers. The slab's free faces can set its gap. The melt's height is fixed by an assumed volume for each oxide, which the added thickness mostly repeats.", "note": "This is one small glass. Its step scatters from glass to glass by 0.6 to 1.2 V, depending on the layer, so only the mean of many is a prediction. A state's shares are as our DFT code divides it among the atoms, and another division would give other shares.", "caution": "Some of these results are doubtful; see the notes after them.", "zero_of_the_shifts": "The blank only adds HfO₂ to HfO₂, which should shift nothing, yet its vacuum step lies 0.41 ± 0.05 V from that of the stack with no layer, for an unknown cause. So the zero of these shifts is unsure by about that much, and those from the blank were mostly more negative than the measured ones. This layer's mean shift is negative from the blank and positive from the stack with no layer, so the calculation doesn't show which way it moves a threshold.", "threshold_shift_of_all_cells_V": {"mean": -0.392, "standard_error": 0.08, "cells": 128, "mean_from_the_stack_with_no_layer": 0.018}, "r2SCAN": {"vacuum_step_hafnia_less_silica_eV": -1.695, "slab_gap_eV": 3.934, "highest_filled_state_shares": {"O": 0.94, "Si": 0.0, "Hf": 0.01, "Tm": 0.04}, "lowest_empty_state_shares": {"O": 0.39, "Si": 0.0, "Hf": 0.6, "Tm": 0.0}, "threshold_shift_V": 1.601, "largest_force_left_eV_per_angstrom": 0.066, "dopants": {"Tm": {"effective_coordination_number": 5.64, "oxygen_bond_angstrom": 2.219, "share_of_its_oxygens_on_Si": 0.31, "share_of_its_oxygens_on_Hf": 0.64}}, "Si_O_Si_bridges": 42, "oxygens_on_one_Si": 12, "O_O_bonds": 0}, "HSE06_on_that_structure": {"vacuum_step_hafnia_less_silica_eV": -1.837, "slab_gap_eV": 4.914}, "structure_from_the_learned_potentials": {"cell_angstrom": [10.5, 10.5, 30.0], "elements": "O O O O Si O O Si O O O Si O O Si O O Si O O O O O O O O O O Si O Si O Si O O Si O Si O O O O Si O Si O O Si O O Si Si Si O O Si O O O O O Si Si O Si Si O Si Si Si O O O O O O O O O O O Hf Hf O Hf Hf O O O O O O O O O O O O O Hf O Hf O Hf O O O Hf O O O O Hf O O O O O Hf O Hf O Hf Hf Hf Hf Hf Hf Hf Hf O O O Hf Hf O O Hf O O O Hf O Hf Tm O O O Tm O Tm O O O O Tm O O Tm O O O Tm O Tm Tm Tm O Tm O O Tm O Tm", "tags": "101111010100111100110011010010011000100010010101010101110000000101001001112111112221212111222121222222121211122211112212112111112122122222221112111111111111111111111111111111", "positions_angstrom": [[1.239, 2.164, 9.468], [8.316, 8.392, 5.304], [6.248, 3.697, 11.295], [3.842, 0.088, 10.273], [2.627, 4.634, 11.766], [9.914, 8.806, 16.496], [6.318, 6.711, 5.125], [4.926, 3.662, 10.27], [1.421, 1.264, 5.379], [6.174, 0.082, 10.421], [6.534, 1.057, 5.804], [5.37, 5.598, 5.817], [4.917, 8.253, 11.237], [7.702, 4.561, 13.374], [8.997, 7.571, 10.645], [7.997, 1.916, 12.615], [9.181, 1.003, 5.446], [1.27, 0.757, 8.676], [8.346, 7.496, 12.12], [8.687, 10.12, 14.218], [0.269, 9.429, 5.58], [5.67, 9.144, 5.612], [7.392, 2.351, 16.714], [3.362, 7.307, 9.214], [2.613, 5.385, 7.42], [0.974, 10.241, 19.715], [7.86, 4.992, 7.982], [8.038, 2.604, 7.162], [1.864, 1.071, 16.034], [3.978, 0.631, 5.58], [2.709, 4.539, 6.036], [9.006, 6.189, 9.868], [3.505, 7.514, 10.838], [3.137, 3.019, 6.333], [5.168, 0.045, 7.878], [8.206, 8.943, 8.204], [1.042, 10.052, 9.727], [0.126, 0.5, 5.963], [1.202, 4.577, 5.444], [2.591, 0.856, 7.749], [4.545, 4.937, 9.297], [9.595, 8.329, 7.626], [6.825, 8.054, 5.887], [3.377, 6.107, 11.594], [2.78, 1.459, 6.248], [5.098, 2.341, 9.312], [8.992, 4.563, 5.642], [7.032, 3.236, 12.688], [10.44, 6.802, 5.652], [3.7, 3.497, 11.306], [10.389, 5.257, 6.124], [1.001, 9.237, 11.124], [3.793, 6.082, 8.261], [0.421, 9.913, 12.481], [9.58, 3.673, 9.744], [4.947, 9.914, 11.337], [3.939, 5.173, 5.148], [8.042, 10.459, 7.639], [7.034, 8.044, 7.516], [0.086, 0.824, 7.575], [4.993, 6.322, 7.218], [9.786, 8.22, 6.01], [7.77, 4.099, 6.632], [8.266, 8.749, 9.794], [9.235, 4.966, 8.851], [5.066, 0.722, 9.347], [6.305, 4.276, 5.974], [5.329, 0.082, 6.254], [0.46, 3.172, 10.481], [7.97, 1.132, 6.527], [10.423, 5.112, 7.759], [2.433, 8.564, 11.43], [0.728, 1.581, 15.053], [9.945, 3.624, 21.072], [5.523, 7.142, 24.82], [7.317, 5.086, 19.923], [4.705, 3.657, 21.016], [5.794, 5.552, 14.995], [4.178, 7.082, 21.208], [9.752, 1.733, 18.764], [8.286, 1.891, 23.058], [1.566, 8.888, 24.447], [4.152, 0.139, 23.347], [9.38, 8.663, 19.246], [9.4, 3.641, 23.347], [5.55, 5.533, 20.698], [5.564, 5.385, 22.864], [3.358, 4.958, 16.68], [1.253, 0.024, 17.228], [3.685, 8.9, 19.244], [7.965, 7.137, 24.873], [2.713, 0.138, 24.871], [3.037, 5.389, 23.059], [7.822, 7.105, 17.57], [0.272, 7.14, 24.819], [2.007, 2.197, 19.858], [5.523, 3.638, 24.822], [0.316, 8.887, 22.862], [2.714, 3.638, 24.875], [1.565, 5.388, 24.447], [7.965, 0.138, 24.871], [6.818, 8.887, 24.448], [2.627, 2.077, 17.044], [1.566, 1.886, 24.447], [9.736, 5.57, 18.907], [0.314, 5.389, 22.86], [4.578, 1.806, 18.777], [0.077, 8.866, 20.83], [6.55, 7.494, 20.453], [3.036, 1.89, 23.058], [8.288, 8.888, 23.058], [8.285, 5.39, 23.057], [7.121, 3.996, 15.491], [6.17, 10.375, 19.643], [7.951, 10.263, 17.57], [6.381, 8.622, 14.121], [7.964, 3.64, 24.874], [5.564, 1.88, 22.865], [2.83, 7.004, 19.312], [0.313, 1.88, 22.863], [5.092, 6.022, 16.828], [4.223, 0.245, 21.251], [6.816, 1.887, 24.449], [5.161, 8.99, 20.629], [9.865, 10.216, 18.038], [0.327, 5.428, 20.631], [0.186, 1.774, 20.539], [8.189, 6.932, 19.481], [4.151, 3.64, 23.351], [5.535, 1.794, 20.615], [2.714, 7.138, 24.872], [5.564, 8.886, 22.864], [9.602, 0.156, 21.306], [9.402, 0.139, 23.346], [6.817, 5.388, 24.449], [3.036, 8.888, 23.057], [0.273, 3.64, 24.816], [4.152, 7.14, 23.348], [5.524, 0.14, 24.82], [0.273, 0.139, 24.819], [7.054, 2.277, 19.47], [6.42, 0.991, 17.756], [1.408, 7.336, 20.673], [9.402, 7.139, 23.345], [10.063, 1.229, 13.333], [9.462, 7.028, 21.227], [4.502, 5.769, 18.94], [1.377, 4.521, 10.726], [6.756, 0.525, 13.897], [8.36, 7.09, 14.891], [7.407, 8.713, 16.118], [0.205, 2.445, 11.853], [0.041, 7.936, 10.96], [6.172, 2.705, 14.036], [0.562, 6.962, 14.922], [2.798, 0.468, 18.856], [2.796, 10.38, 15.379], [1.794, 7.308, 17.677], [8.284, 3.668, 18.402], [8.902, 4.486, 16.301], [4.94, 10.388, 12.862], [3.211, 7.509, 14.978], [3.204, 3.624, 18.476], [5.881, 0.139, 15.944], [9.667, 8.308, 13.677], [9.631, 6.446, 16.571], [4.509, 9.156, 14.926], [5.378, 7.988, 16.656], [6.867, 6.66, 13.468], [1.992, 5.045, 19.63], [2.263, 4.513, 13.299], [2.296, 5.668, 14.957], [6.369, 4.574, 17.32], [1.573, 8.571, 16.064]]}, "structure_after_r2SCAN": {"cell_angstrom": [10.5, 10.5, 30.0], "elements": "O O O O Si O O Si O O O Si O O Si O O Si O O O O O O O O O O Si O Si O Si O O Si O Si O O O O Si O Si O O Si O O Si Si Si O O Si O O O O O Si Si O Si Si O Si Si Si O O O O O O O O O O O Hf Hf O Hf Hf O O O O O O O O O O O O O Hf O Hf O Hf O O O Hf O O O O Hf O O O O O Hf O Hf O Hf Hf Hf Hf Hf Hf Hf Hf O O O Hf Hf O O Hf O O O Hf O Hf Tm O O O Tm O Tm O O O O Tm O O Tm O O O Tm O Tm Tm Tm O Tm O O Tm O Tm", "tags": "101111010100111100110011010010011000100010010101010101110000000101001001112111112221212111222121222222121211122211112212112111112122122222221112111111111111111111111111111111", "positions_angstrom": [[1.254, 2.19, 9.416], [8.316, 8.392, 5.304], [6.164, 3.884, 11.12], [3.668, 0.065, 10.095], [2.541, 4.658, 11.69], [9.427, 9.168, 16.174], [6.318, 6.711, 5.125], [4.824, 3.69, 10.206], [1.421, 1.264, 5.379], [5.974, 0.169, 10.519], [6.534, 1.057, 5.804], [5.37, 5.598, 5.817], [4.76, 8.32, 11.256], [7.369, 4.891, 13.274], [8.873, 7.581, 10.625], [7.805, 2.229, 12.509], [9.181, 1.003, 5.446], [1.27, 0.757, 8.676], [8.047, 7.514, 11.986], [8.257, 10.351, 13.934], [0.269, 9.429, 5.58], [5.67, 9.144, 5.612], [6.769, 2.778, 16.556], [3.317, 7.326, 9.185], [2.613, 5.385, 7.42], [0.374, 10.652, 19.501], [7.86, 4.992, 7.982], [8.038, 2.604, 7.162], [1.4, 1.343, 15.86], [3.978, 0.631, 5.58], [2.709, 4.539, 6.036], [9.031, 6.222, 9.832], [3.374, 7.544, 10.804], [3.137, 3.019, 6.333], [5.168, 0.045, 7.878], [8.206, 8.943, 8.204], [0.925, 10.08, 9.742], [0.126, 0.5, 5.963], [1.202, 4.577, 5.444], [2.591, 0.856, 7.749], [4.481, 4.967, 9.274], [9.595, 8.329, 7.626], [6.825, 8.054, 5.887], [3.31, 6.138, 11.571], [2.78, 1.459, 6.248], [4.977, 2.36, 9.264], [8.992, 4.563, 5.642], [6.834, 3.528, 12.578], [10.44, 6.802, 5.652], [3.629, 3.518, 11.28], [10.389, 5.257, 6.124], [0.855, 9.31, 11.166], [3.793, 6.082, 8.261], [0.284, 10.048, 12.485], [9.543, 3.657, 9.716], [4.659, 9.988, 11.295], [3.939, 5.173, 5.148], [8.042, 10.459, 7.639], [7.034, 8.044, 7.516], [0.086, 0.824, 7.575], [4.993, 6.322, 7.218], [9.786, 8.22, 6.01], [7.77, 4.099, 6.632], [8.216, 8.805, 9.785], [9.235, 4.966, 8.851], [4.958, 0.749, 9.312], [6.305, 4.276, 5.974], [5.329, 0.082, 6.254], [0.459, 3.2, 10.404], [7.97, 1.132, 6.527], [10.423, 5.112, 7.759], [2.283, 8.576, 11.404], [0.194, 1.865, 14.976], [9.262, 4.002, 20.743], [4.801, 7.536, 24.504], [6.687, 5.48, 19.676], [4.053, 4.042, 20.653], [5.234, 5.868, 14.707], [3.502, 7.466, 20.913], [9.194, 2.104, 18.45], [7.564, 2.284, 22.742], [0.844, 9.281, 24.131], [3.43, 0.533, 23.031], [8.784, 9.059, 18.929], [8.677, 4.035, 23.031], [4.906, 5.927, 20.382], [4.842, 5.779, 22.548], [2.786, 5.229, 16.473], [0.806, 0.284, 17.044], [3.033, 9.225, 18.913], [7.243, 7.531, 24.557], [1.991, 0.532, 24.555], [2.315, 5.783, 22.743], [7.374, 7.486, 17.306], [-0.45, 7.534, 24.503], [1.387, 2.594, 19.62], [4.801, 4.032, 24.506], [-0.407, 9.281, 22.546], [1.992, 4.032, 24.558], [0.843, 5.782, 24.13], [7.242, 0.532, 24.555], [6.096, 9.281, 24.132], [2.14, 2.365, 16.853], [0.844, 2.28, 24.131], [9.122, 5.946, 18.67], [-0.408, 5.783, 22.544], [4.032, 2.202, 18.515], [-0.569, 9.262, 20.526], [5.887, 7.883, 20.135], [2.314, 2.284, 22.742], [7.566, 9.282, 22.742], [7.563, 5.783, 22.741], [6.632, 4.39, 15.31], [5.531, 10.719, 19.335], [7.446, 10.683, 17.259], [5.941, 8.934, 13.875], [7.242, 4.034, 24.558], [4.842, 2.274, 22.549], [2.162, 7.339, 19.062], [-0.409, 2.273, 22.547], [4.488, 6.418, 16.504], [3.538, 0.623, 20.909], [6.094, 2.28, 24.133], [4.495, 9.354, 20.309], [9.341, 10.587, 17.727], [-0.311, 5.809, 20.368], [-0.448, 2.147, 20.241], [7.56, 7.318, 19.212], [3.429, 4.034, 23.035], [4.947, 2.172, 20.325], [1.992, 7.532, 24.556], [4.842, 9.28, 22.548], [8.911, 0.539, 20.997], [8.68, 0.533, 23.029], [6.094, 5.782, 24.133], [2.314, 9.282, 22.741], [-0.449, 4.034, 24.5], [3.429, 7.534, 23.032], [4.802, 0.533, 24.504], [-0.45, 0.533, 24.503], [6.514, 2.601, 19.278], [5.855, 1.321, 17.466], [0.755, 7.717, 20.422], [8.68, 7.533, 23.029], [9.741, 1.392, 13.175], [8.792, 7.432, 20.936], [3.866, 6.162, 18.644], [1.357, 4.574, 10.574], [6.355, 0.811, 13.625], [7.885, 7.36, 14.695], [6.995, 9.045, 15.848], [0.223, 2.511, 11.791], [-0.145, 8.02, 11.107], [5.851, 2.994, 13.813], [0.134, 7.224, 14.717], [2.25, 0.848, 18.693], [2.306, 10.669, 15.149], [1.003, 7.533, 17.485], [7.714, 4.036, 18.219], [8.396, 4.815, 16.159], [4.429, 10.62, 12.731], [2.833, 7.691, 15.007], [2.655, 3.989, 18.292], [5.402, 0.489, 15.647], [9.271, 8.492, 13.526], [9.197, 6.756, 16.431], [4.056, 9.456, 14.734], [4.958, 8.359, 16.453], [6.37, 6.972, 13.223], [1.379, 5.402, 19.435], [2.046, 4.561, 13.18], [1.82, 5.87, 14.724], [5.824, 5.062, 17.077], [1.105, 8.842, 15.878]]}, "notes_on_the_results": {"known_limit": "Where our DFT code holds a lanthanide's 4f shell in the core, it uses pslibrary's PAW files with an added f projector. That projector was set by agreement with VASP, so a repeat in VASP isn't wholly independent. "}, "run_times": ["melt and quench of 2 cells with the learned potential PET-MAD, 64 runs (174 atoms): 3,238 to 5,021 s each on 4 vCPUs (AMD EPYC).", "r²SCAN relaxation in our DFT code, 128 runs (174 atoms): 156 to 1,093 s each on 16 vCPUs (AMD EPYC, Intel Xeon).", "HSE06 single point in our DFT code, 4 runs (174 atoms): 609 to 1,750 s each on 16 vCPUs (AMD EPYC, Intel Xeon)."]}